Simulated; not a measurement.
{"fragment": "AlH3(N(CH3)3)", "formula": "AlC3H12N", "covered_by": "Cl*, 6 in the cell, or 6.4 a nm²", "face": "NiAl(110)", "about": "Part of a network of reactions for the thermal atomic layer deposition of NiAl on itself. The slab was cut from the crystal at rev-vdW-DF2's lattice (a = 2.881 Å), and is 6.2 Å thick, with its lowest 50% of atoms held and Al and Ni outermost. In rev-vdW-DF2 it had the lowest surface energy of 8 endings of 5 low-index faces that aren't polar, each in its smallest cell, at chemical potentials midway between those of the film's equilibria with its two neighbouring solids. In rev-vdW-DF2's tests of this slab with Cl, CO and an adatom, a finer k-mesh than the energies' moved an energy of adsorption by up to 0.02 eV (1.2%), a wider cell (where the site was the same) by 0.01 eV (1.1%), and more held layers by 0.04 eV (2.9%), where the percentages are of those energies' mean size.", "method": "Plane-wave PAW DFT in our DFT code. rev-vdW-DF2 made the structures and vibrations, from starts that learned potentials proposed, and r²SCAN+rVV10, optB88-vdW and RPBE are single points on those structures. optB88-vdW is close kin to rev-vdW-DF2, so their agreement shows little. RPBE has no dispersion, so it binds large fragments too weakly, to the slab and to each other. A star marks what is adsorbed. Energies are electronic, with no zero-point energy unless they say so. PET-MAD ran with D3 dispersion. The slab is Al32Ni32, with its lowest 32 atoms held, in a cell of 0.94 nm² by 25 Å, with a dipole correction. Its k-mesh is 2×2 shifted for structures and 3×3 for energies, which are extrapolated from a Gaussian smearing of 0.2 eV. Each energy had a search for lower electronic states. rev-vdW-DF2's also tested for a magnet, and the other methods have spin only where it found one. In a bond or a structure the slab's atoms are marked (s) and the layer's (l), and z is from the slab's highest atom under the layer alone. Atoms count as bonded within 1.22 times the sum of their covalent radii plus 0.1 Å, and hollows of different stacking aren't told apart. Wavenumbers are with the slab held still, so by the reduced mass the stretch of a bond to one of its atoms is too low, by up to about half where that atom is much the lighter. The layer is held still too, so the stretch of a heavy atom's bond to one of its light atoms can be several times too low. The layer's copies are spectators, and whatever the equation names is added to them. Every structure has that same count, which stay whole on the slab but are arranged anew, and its energy is taken against the layer alone, as its own search arranged it, which needn't be the lowest way. What is added can squeeze the spectators into the rest of a small cell, which can cost more than on a wide face at this coverage. Only a metal atom that is added, bare or in a complex, may bond to spectators, and not if one of its ligands is their like. Any other bond to one counts as another species, and so as another step. Whether such a layer would form, or last at a process's temperature, isn't tested here.", "the_layer_alone_in_rev-vdW-DF2": {"copies_by_their_bonds": {"Cl to 2 Al and 1 Ni": 4, "Cl to 1 Al and 1 Ni": 2}}, "known_errors": ["Against 9 binding energies of H, O and small molecules on Ru, Rh and Ir, derived from measurements, the mean absolute error was 0.33 eV (29% of the mean size) in rev-vdW-DF2, 0.49 (43%) in r²SCAN+rVV10, 0.33 (29%) in optB88-vdW and 0.29 (25%) in RPBE. In rev-vdW-DF2, all of them were too strong. RPBE's error is mostly that of NH₃ and two alkanes, which it binds too weakly or not at all. In rev-vdW-DF2, 7 differences between them of over 0.2 eV (0.61 on average) were 25% off, and 100% had the right sign. So rev-vdW-DF2 missed our pass mark (0.2 eV and 25%, with differences under 50% off and 85% right in sign). Trends between faces are barely tested. No measured case had a halogen, a precursor or a large ligand, or was on Mo or a compound.", "In all 26 whole reactions that were checked against tabulated enthalpies (of metal halides, carbonyls and RuO₄), all four methods put the way from the gaseous precursor to the film too far uphill, by a mean 1.6 to 1.9 eV a molecule (47% to 57% of the mean size). Their spread doesn't show this error, and how it's shared among the steps is unknown.", "That check is of clean faces. Among spectators only two values were checked, water's binding among O on Ru and CO's barrier to burning among O on Rh (with 0.44 of a layer, against the measured 0.5), and the mean absolute error was 0.18 eV (20% of the mean size) in rev-vdW-DF2, 0.33 (37%) in r²SCAN+rVV10, 0.18 (21%) in optB88-vdW and 0.27 (30%) in RPBE. These are too few for a pass.", "A lower arrangement may exist. A fragment that is no step's reactant has seldom had such a start.", "Of 161 random states and tops on covered faces, a search twice as long from another seed found one lower by over 0.1 eV for 29 (18%), by 1.12 eV at most, and only a higher one for 25. It found one for 1 of the 2 that had none.", "In 14 random cases with no spin in the narrower cells, VASP's r²SCAN+rVV10 gave the saddles' heights over their two ends within 0.008 eV of this program's on average (1.0% of their mean size), and 0.04 eV at worst."], "search": "The learned potential PET-MAD relaxed 56 starts, and then 64 changes to the lowest. The starts brought the free molecule down onto the layer or into a hole in it, or took its poses from the clean face, so a lower form may lie behind a barrier. Some were set aside, as it broke up (1 start). Another learned potential relaxed the lowest again. DFT relaxed 4 of the proposed structures.", "reaction": "AlH3(N(CH3)3)(g) → AlH3(N(CH3)3)*", "its_energy_eV": {"covered": {"rev-vdW-DF2": -2.66, "r²SCAN+rVV10": -3.01, "optB88-vdW": -2.68, "RPBE": -1.46, "range": "1.55 eV, 63% of their mean size (0.35 eV without RPBE)", "signs": "agree"}, "clean": {"rev-vdW-DF2": -1.94, "r²SCAN+rVV10": -2.34, "optB88-vdW": -1.83, "RPBE": -1.05}}, "rise_from_the_clean_face_eV": {"rev-vdW-DF2": -0.72, "r²SCAN+rVV10": -0.67, "optB88-vdW": -0.85, "RPBE": -0.41, "range": "0.44 eV, 66% of their mean size (0.18 eV without RPBE)", "signs": "agree"}, "entrance": "PET-MAD pressed the molecule through the layer onto the slab and lifted it off in several ways, and DFT relaxed only the highest point of the lowest one or two, with the height of its centre held and springs that keep its bonds from stretching far, which can raise it. A point whose layer then moved by over 0.8 Å is passed over, so the easiest way in may be lower. It lay 2.9 Å from the slab, and at -0.36 eV against the free molecule in rev-vdW-DF2. So no clear barrier over the gas was seen, but the potential may hide one further in. The layer moved by up to 0.3 Å in that relaxation, so a point further in may lie higher.", "in_rev-vdW-DF2": {"bonded": "Al to 2 Al and 2 Ni; H to 1 Ni (×2); H to 1 Al; Al to a spectator's Cl", "bonded_on_the_clean_face": "Al to 2 Al and 2 Ni; H to 1 Ni (×2)", "bonds_to_the_slab_Å": {"Al1–Ni(s)": [2.46, 2.47], "Al1–Al(s)": [2.71, 2.96], "H15–Ni(s)": [1.57], "H16–Ni(s)": [1.57], "H17–Al(s)": [1.68]}, "own_bonds_Å": {"Al1–N6": 2.07, "C2–N6": 1.5, "N6–C7": 1.49, "N6–C11": 1.49, "Al1–H15": 1.78, "Al1–H16": 1.81, "Al1–H17": 1.78}, "bader_charge_e": 0.48, "bader_charges_e": {"Al1": 2.25, "C2": 0.27, "N6": -1.12, "C7": 0.27, "C11": 0.27}, "work_function_eV": {"the_layer_alone": 5.08, "with_it": 3.55}, "wavenumbers_cm-1": "60 84 102 152 175 210 242 279 287 308 340 354 418 424 468 521 527 650 797 959 967 1023 1036 1087 1089 1109 1162 1218 1219 1222 1393 1393 1428 1432 1437 1439 1457 1457 1470 1548 1556 1608 2931 2937 2941 3013 3017 3022 3052 3059 3066", "to_the_nearest_spectators_Å": ["Al1–Cl(l) 2.38", "H4–Cl(l) 2.71", "H3–Cl(l) 2.74"], "structure_Å": "Al1 0.00 0.00 1.83; C2 -1.69 1.22 3.96; H3 -2.56 0.81 3.44; H4 -1.43 2.20 3.54; H5 -1.91 1.32 5.04; N6 -0.53 0.28 3.81; C7 -0.92 -1.04 4.38; H8 -1.20 -0.91 5.44; H9 -1.78 -1.44 3.82; H10 -0.08 -1.74 4.30; C11 0.61 0.86 4.58; H12 1.47 0.17 4.54; H13 0.89 1.82 4.14; H14 0.30 1.01 5.63; H15 1.12 1.30 1.35; H16 -0.93 -1.48 1.37; H17 -1.44 1.02 1.57; Al(s) -1.53 1.12 -0.11; Al(s) 1.93 -1.35 0.04; Ni(s) 1.03 0.99 -0.19; Ni(s) -0.61 -1.33 -0.15; Cl(l) 1.86 -1.33 2.49; Cl(l) 0.26 3.90 2.29; Cl(l) -4.24 -0.40 1.65"}, "run_times": ["a search for a fragment's layers with the learned potential PET-MAD (80 atoms): 1,263 s on 16 vCPUs (AMD EPYC).", "anneals by molecular dynamics, and relaxations with a learned potential, and not DFT (70 atoms): 106 s on one shared H100.", "relaxations with a learned potential, and not DFT, 2 runs (70 to 87 atoms): 1 to 2 s each on one shared H100.", "rev-vdW-DF2 relaxation of a slab in our DFT code, 9 runs (70 to 87 atoms): 39 to 418 s each on 16 vCPUs (AMD EPYC, Intel Xeon).", "rev-vdW-DF2 single point on a slab in our DFT code, with a search for lower electronic states, 7 runs (70 to 87 atoms): 18 to 557 s each on 16 vCPUs (AMD EPYC, Intel Xeon).", "a search for a fragment's poses with the learned potential PET-MAD (81 atoms): 918 s on 16 vCPUs (AMD EPYC).", "a search for a fragment's poses among spectators with the learned potential PET-MAD (87 atoms): 899 s on 16 vCPUs (AMD EPYC).", "r²SCAN+rVV10 single point on a slab in our DFT code, with a search for lower electronic states, 4 runs (70 to 87 atoms): 151 to 422 s each on 16 vCPUs (Intel Xeon).", "optB88-vdW single point on a slab in our DFT code, with a search for lower electronic states, 4 runs (70 to 87 atoms): 35 to 215 s each on 16 vCPUs (AMD EPYC, Intel Xeon).", "RPBE single point on a slab in our DFT code, with a search for lower electronic states, 4 runs (70 to 87 atoms): 19 to 60 s each on 16 vCPUs (AMD EPYC, Intel Xeon).", "rev-vdW-DF2 force constants of an adsorbate by finite differences in our DFT code, 3 runs (87 atoms): 337 to 440 s each on 16 vCPUs (AMD EPYC).", "rev-vdW-DF2 relaxation with a molecule's height held in our DFT code, with the learned potential PET-MAD choosing the steps, 2 runs (87 atoms): 112 to 143 s each on 16 vCPUs (AMD EPYC, Intel Xeon)."]}